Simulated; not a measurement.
{"formula": "Hg2SnBr2", "space_group": "R-3m", "property": "orbital make-up of the electronic states", "method": {"name": "r²SCAN+rVV10, with Löwdin's projections of the states", "program": "our DFT code", "known_error": "In our tests on 61 crystals, our DFT code and VASP agreed within 0.05 eV on a centre and 1 point on a share nine times in ten, but another choice of orbitals often changes a share by 10 to 60% of itself, and typically moves a centre by 0.1 eV, or by 0.3 for an early metal's d and 0.7 for a metal's p."}, "notes": ["Our DFT code projects the states on free atoms' orbitals, made orthogonal by Löwdin's method, and our own script averages over energy, so counts and shares are approximate.", "A shell's centre is the mean energy of the middle 80% of its filled states, over all its element's atoms, and its marks are the means around their 10% and 90% points. Its count includes its share of the bonds, so a formally empty shell has one too.", "Energies are from the valence-band top, and states are counted down to −17 eV. A shell may have gaps between its marks, so its centre is a mean and needn't be a level. Weight in a distant band can pull a mark far out, and the centre too.", "The shares of the highest filled and the lowest empty state are means over any states that are degenerate with them. Those within 0.3 eV can differ, since a flatter band nearby can outweigh that state.", "These states are calculated without spin–orbit coupling, which would split Br 4p, Hg 5d and Sn 5p.", "The remaining notes are on the crystal's structure and ground state.", "The gap in r²SCAN+rVV10 is typically 20 to 30% too narrow, by our tests."], "caution": "Some of these results are doubtful; see the notes after them.", "values": {"filled_shells": {"Hg 5d": {"electrons_per_atom": 10.0, "centre_eV": -5.51, "lower_mark_eV": -6.0, "upper_mark_eV": -5.0}, "Sn 5s": {"electrons_per_atom": 2.0, "centre_eV": -6.17, "lower_mark_eV": -8.2, "upper_mark_eV": -1.5}, "Sn 5p": {"electrons_per_atom": 1.5, "centre_eV": null, "lower_mark_eV": null, "upper_mark_eV": -3.1}, "Br 4p": {"electrons_per_atom": 5.3, "centre_eV": -3.72, "lower_mark_eV": -5.7, "upper_mark_eV": -2.0}}, "shares_within_0.3_eV_of_the_valence_band_top_percent": {"Br 4p": 21, "Sn 5s": 8, "Sn 5p": 4, "Hg 5d": 1, "the rest": 66}, "shares_within_0.3_eV_of_the_conduction_band_bottom_percent": {"Sn 5p": 77, "Br 4p": 6, "the rest": 17}, "shares_of_the_highest_filled_state_percent": {"Br 4p": 27, "Sn 5s": 9, "Hg 5d": 1, "the rest": 63}, "shares_of_the_lowest_empty_state_percent": {"Sn 5p": 81, "Br 4p": 3, "the rest": 15}}, "structure": {"cell": {"a": 4.178, "c": 33.563}, "sites": [["Hg", "6c", 0, 0, 0.1364], ["Sn", "3a", 0, 0, 0], ["Br", "6c", 0, 0, 0.3856]], "relaxed_in": "r²SCAN+rVV10", "starting_structure": "a calculated one from the Alexandria database"}, "ground_state": {"method": "r²SCAN+rVV10", "program": "our DFT code", "energy_above_hull_meV_per_atom": 135, "magnetic_order": "none"}, "notes_on_the_results": {"notes": ["Part of Sn 5p lies far down, among the s bands, which pull its lower mark down to −15.3 eV, and can pull its centre too, which comes out at −5.51 eV, so neither is given as a value.", "The rest of the states lies in shells that aren't named, such as most elements' outer s, or in no orbital, as between the atoms. At the valence-band top it is so large that the named shells are a poor description. Most metals' empty p shells aren't projected on, so their neighbours' counts and shares take in part of that weight."]}, "run_times": {"this_property": ["Our DFT code, r²SCAN+rVV10 single point with density of states (5 atoms, 7×7×7 k-mesh, 16×16×16 k-mesh for the density of states): 23 s on 16 vCPUs (Intel Xeon)."]}}